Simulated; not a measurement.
{"film": "amorphous In–Zn oxide (In:Zn = 1:5)", "defect": "one N in place of an O", "series": "N atoms in place of O in amorphous In–Zn oxide (In:Zn = 1:5), from site to site", "method": "Plane-wave PAW DFT in our DFT code, at the one k-point (¼, ¼, ¼) and at the film's own fixed lattice. r²SCAN found the structures, with the middle of a smooth cutoff at 330 eV in the searches and then at 540 eV. HSE06, DD-PBE0 and HISS are single points at those structures, at 510 eV. DD-PBE0 has 1/ε∞ = 0.253 of exact exchange, by the film's calculated ε∞, and HISS is a double range-separated hybrid. An even number of electrons was relaxed without spin, and then tested for a lower magnetic state in r²SCAN, but not in the hybrids. \"HSE06, relaxed\" is no single point, but has each structure converged again in HSE06. At each charge DFT relaxed starting structures about the site. Where a first round of those gave a form of the wanted sort, with an even number of electrons, a learned potential proposed more. The lowest form of that sort was taken, which needn't be the lowest in the cell. Where hops were searched, it then settled, step by step, into any lower minimum that it reaches with its charge kept, either over less than 0.2 eV or, if that minimum is no hop away, by a way no higher than its lowest hop. The film wasn't annealed about it. At −1 it's the ion N³⁻ at the chosen O's site, or within 2.5 Å of it. At 0 that N has one hole, and at +1 it's bonded to a neighbouring O, wherever the two then lie. A lone N with two holes, or one that is bonded to several O, wasn't searched. A single hole counts as trapped if two atoms have at least 0.45 of its spin in r²SCAN, by Hirshfeld's moments. r²SCAN tends to spread a hole, and to distort the film too little about it. It may find none where a hybrid would, and the hybrids' single points may bind one too weakly. That, or a missed form, would make the correlation energy U too low. A formation energy has the Fermi level at the same method's conduction edge, counts N from ½N₂ and O from ½O₂ at rest, and has Kumagai and Oba's correction for a charge's images. A level (q/q′) is the Fermi level at which those charges' lowest forms tie. Unless they say otherwise, levels are counted from the same method's conduction edge in the perfect cell, with its atoms at rest, so a positive one is in the band. The valence edge is that cell's highest filled level, and a level under it means that the holes would rather be in the band. Two charges' forms may lie at different places, and what is calculated from both then includes the energy of that move. The edges are from a 2×2×2 mesh through Γ. Electrons that spread over more than a quarter of the atoms are the band's, and give no value. Atoms' charges and spins, lengths and harmonic wavenumbers are r²SCAN's, the last with all but the defect's own atoms held. A free energy adds the ideal gases, those atoms' modes and an O₂'s spin states, less the chosen O's three modes for each O of the film that those atoms include or replace, and no other change in the film's vibrations or edges. To see whether the glass itself had relaxed, each of r²SCAN's forms was undone and relaxed, which can miss a gain. A form one hop away wasn't, and may include one. It's the end of a hop that was recorded, and others may end lower. In, Ga and Zn count as bonded to O, F or N within 2.65, 2.35 and 2.5 Å, and to Cl within 0.35 more. Two anions are bonded within 2.1 Å, or 2.3 with Cl. A metal's count of O leaves out an added O₂. Its bond to O is broken or made if it passes that length by 0.15 Å on both sides. Coordinates are in Å from the middle of the defect's anions, or from the O that has most of a lone hole, as are a form's distances to the chosen site and to other forms. The film's change leaves out any atom that is added or taken out, with its bonds.", "film's_making": "The film is modelled by 6 cubic, periodic and stoichiometric cells of 150 atoms, with no surface and no hydrogen of their own. A learned potential cooled each from a melt, at 30 K/ps from 1,900 to 700 K, at no pressure. Most compositions were cooled more slowly, but those like this one then tend to crystallise. 2 more of this film's cells were dropped for beginning to crystallise. r²SCAN relaxed the cells to zero pressure, though a cube keeps a shear stress of about 1 GPa, and aged them: it put a vacancy (neutral, and +2) or a proton at each O, or a hydride beside each metal atom, relaxed, undid that and relaxed again, and kept any form that was over 0.04 eV lower with no O–O or metal–metal bond. A wider search can still find lower ones. A sputtered or ALD film isn't made so, and its structure may differ.", "known_errors": "At 30 sites of ten such defects in three compositions, r²SCAN's search was repeated with up to twice the starts and other random shakes. Of their 55 forms, 51 kept their energy within 0.05 eV. The other four differed by 0.3 to 0.5 eV (20 to 35% of r²SCAN's mean gap), two each way, so a search can miss a lower form. In cells four times as large, relaxed again in r²SCAN at the lower cutoff and with no new search, 55 formation energies moved by 0.13 eV, and 39 levels by 0.12 (root mean squares; both about 9% of that gap). Those of charged added O, of two holes and of two trapped electrons moved by up to 0.5. At the same structures, 16 r²SCAN levels differed in VASP by 0.04 eV, and 47 formation energies by 0.08 (root mean squares; 3 and 6% of that gap). From each method's conduction edge, 27 two-electron levels of added O, and of N, F or Cl in an O's place, lay on average 0.60 eV higher in r²SCAN than in the RPA with G₀W₀'s edge, and 0.42 higher in HSE06 (20 and 14% of G₀W₀'s gap). DD-PBE0's and HISS's differed from the RPA's by 2 and 4% of it (root mean squares).", "lab_check": "No energy or level of this defect in an amorphous film was compared with a measurement, so those and their trends with composition are unchecked. In crystals, the enthalpies of making Zn₃N₂, GaN and InN from their metals' oxides and N₂, with O₂ given off, were compared with measured ones, at 298 K and with r²SCAN's harmonic modes. HSE06's were 8% too low (0.39 eV for each N; a root mean square), which misses our bar of 0.2 eV, DD-PBE0's 8%, r²SCAN's 6% and HISS's 3%. HSE06's changes between metals were off by 22% of the measured changes, within our bar of 50%. In crystalline ZnO, the (0/−1) level's depth under the conduction edge was compared with a measured optical threshold. HSE06's was 45% too shallow (0.95 eV), which misses our bar of 0.3 eV, r²SCAN's 72%, DD-PBE0's 30% and HISS's 27%, though a threshold can overstate a level's depth. There HSE06 puts most of the neutral form's hole on N, as is observed. The level's change between oxides is unchecked. HSE06's gap of amorphous InGaZnO₄ is 21% under measured ones, and DD-PBE0's and HISS's are 8 to 9% over.", "cell": {"atoms": "In12 Zn60 O78", "side_Å": 12.18, "film's_density_g/cm³": 5.92}, "site": "cell 5, site 147 (In2Zn2), an O that was chosen at random, apart from its cell's others", "that_O_in_the_perfect_film": {"its_metals_(and_how_many_O_each_has)": "Zn at 2.00 Å (4 O), Zn at 2.11 Å (4 O), In at 2.15 Å (6 O), In at 2.21 Å (5 O)", "Bader_charge_e": -1.29, "electron's_potential_energy_over_the_mean_at_O_eV": 0.19, "atoms_within_3.5_Å_of_it_xyz": "O 0.00 0.00 0.00; Zn -0.51 0.20 -1.92; Zn -0.17 2.11 0.06; In -1.31 -0.71 1.55; In 1.68 -1.36 0.49; O 0.66 -1.23 2.36; O -0.51 2.18 -1.85; O 1.77 2.36 0.51; O -1.90 -2.43 0.34; O -2.85 0.62 1.08; O 0.92 -0.57 -2.97; O -2.50 0.01 -1.98; O 1.12 -2.89 -0.88; O 3.18 -0.57 -0.72"}, "cell's_gap_eV": {"r²SCAN": 1.04, "HSE06": 2.18, "DD-PBE0": 2.9, "HISS": 3.08, "HSE06, relaxed": 2.22}, "calculated_static_permittivity_in_the_correction": 12.1, "charges": [{"charge": "+1", "starting_structures": "33", "it_is": "N bonded to an O", "bonds": ["O–N at 1.539 Å"], "its_anions": [{"atom": "O", "its_metals_(and_how_many_O_each_has)": "Zn at 2.05 Å (4 O), Zn at 2.22 Å (4 O), In at 2.23 Å (5 O)", "Bader_charge_e": -0.92}, {"atom": "N", "its_metals_(and_how_many_O_each_has)": "Zn at 2.00 Å (3 O), In at 2.19 Å (4 O), In at 2.22 Å (4 O)", "Bader_charge_e": -0.87}], "from_the_chosen_site_Å": 1.1, "film's_change": {"furthest_move": "O by 1.15 Å", "move_over_0.5_Å": "1 O and 2 Zn", "bonds_broken": "1 In–O", "bonds_made": "1 Zn–O"}, "atoms_within_3.5_Å_xyz": "O 0.37 0.66 0.13; N -0.37 -0.66 -0.13; Zn -1.13 -0.51 -1.97; Zn -1.34 1.99 -0.37; In 1.09 -2.24 0.40; Zn 0.14 1.72 1.87; In 2.32 0.70 -0.96; In -1.84 -1.33 1.36; O -1.31 1.43 -2.17; O 2.56 -1.45 -0.87; O 0.02 -2.09 2.29; O -1.74 2.21 1.55; O 0.24 -1.33 -3.10", "its_own_atoms'_wavenumbers_cm⁻¹": [747, 586, 485, 412, 298, 271], "highest_filled_Kohn–Sham_level,_where_it's_over_the_valence_edge_and_lies_at_the_defect,_from_the_conduction_edge_eV": {"HSE06, relaxed": -2.0}, "formation_energy_eV": {"r²SCAN": 4.88, "HSE06": 4.98, "DD-PBE0": 5.31, "HISS": 5.57, "HSE06, relaxed": 4.98}, "of_which_the_images'_correction_in_r²SCAN_eV": 0.13, "to_add_for_a_free_energy_eV": {"against": "1 bar of N₂ and 0.2 bar of O₂"}}, {"charge": "0", "starting_structures": "8, of which 1 shared their charge with a band, or had no bond to hold it", "its_anions": [{"atom": "N", "its_metals_(and_how_many_O_each_has)": "Zn at 1.94 Å (3 O), In at 2.15 Å (5 O), In at 2.17 Å (4 O)", "Bader_charge_e": -1.11, "spin": 0.79}], "atoms_with_at_least_0.1_of_the_hole's_spin": [{"atom": "N", "its_metals_(and_how_many_O_each_has)": "Zn at 1.94 Å (3 O), In at 2.15 Å (5 O), In at 2.17 Å (4 O)", "Bader_charge_e": -1.11, "spin": 0.79, "is_the_defect's_own_atom": true}], "from_the_chosen_site_Å": 0.2, "film's_change": {"furthest_move": "Zn by 0.58 Å", "move_over_0.5_Å": "1 Zn", "bonds_made": "1 Zn–O"}, "atoms_within_3.5_Å_xyz": "N 0.00 0.00 0.00; Zn -0.49 0.49 -1.81; In -1.33 -0.45 1.63; In 1.71 -1.21 0.56; O 0.70 -1.04 2.50; Zn -0.32 2.86 -0.09; O -1.92 -2.21 0.39; O 1.59 2.51 0.46; O 1.13 -2.73 -0.86; O 0.90 -0.32 -2.94; O -0.58 2.44 -1.92; O -2.52 0.25 -1.95; O -2.92 0.84 1.15; O 3.20 -0.39 -0.68; Zn -2.69 -1.59 -1.42", "formation_energy_eV": {"r²SCAN": 4.67, "HSE06": 4.72, "DD-PBE0": 4.73, "HISS": 4.77, "HSE06, relaxed": 4.72}}, {"charge": "−1", "starting_structures": "23", "it_is": "a nitride ion", "its_anions": [{"atom": "N", "its_metals_(and_how_many_O_each_has)": "Zn at 1.96 Å (3 O), Zn at 1.99 Å (3 O), In at 2.11 Å (5 O), In at 2.14 Å (4 O)", "Bader_charge_e": -1.52}], "from_the_chosen_site_Å": 0.06, "film's_change": {"furthest_move": "Zn by 0.17 Å"}, "atoms_within_3.5_Å_xyz": "N 0.00 0.00 0.00; Zn -0.50 0.20 -1.88; Zn -0.14 1.99 0.07; In -1.35 -0.67 1.48; In 1.62 -1.32 0.44; O 0.67 -1.29 2.44; O -0.53 2.22 -1.88; O 1.80 2.45 0.47; O -1.97 -2.45 0.28; O -2.94 0.66 1.04; O 0.90 -0.54 -3.04; O 1.11 -2.91 -0.94; O -2.54 0.04 -2.04; O 3.19 -0.57 -0.78", "its_own_atoms'_wavenumbers_cm⁻¹": [650, 541, 433], "highest_filled_Kohn–Sham_level,_where_it's_over_the_valence_edge_and_lies_at_the_defect,_from_the_conduction_edge_eV": {"r²SCAN": -0.46, "HSE06": -1.36, "DD-PBE0": -2.06, "HISS": -2.11, "HSE06, relaxed": -1.42}, "formation_energy_eV": {"r²SCAN": 4.45, "HSE06": 4.23, "DD-PBE0": 3.93, "HISS": 4.04, "HSE06, relaxed": 4.2}, "of_which_the_images'_correction_in_r²SCAN_eV": 0.13, "to_add_for_a_free_energy_eV": {"against": "1 bar of N₂ and 0.2 bar of O₂", "100 °C": -0.04}}], "between_the_charges'_forms_in_r²SCAN_Å": {"+1 and 0": 1.3, "+1 and −1": 1.1, "0 and −1": 0.2}, "levels_from_the_conduction_edge_eV": {"(+1/−1)": {"r²SCAN": -0.21, "HSE06": -0.37, "DD-PBE0": -0.69, "HISS": -0.76, "HSE06, relaxed": -0.39}, "(+1/0)": {"r²SCAN": -0.21, "HSE06": -0.26, "DD-PBE0": -0.58, "HISS": -0.8, "HSE06, relaxed": -0.27}, "(0/−1)": {"r²SCAN": -0.22, "HSE06": -0.49, "DD-PBE0": -0.8, "HISS": -0.72, "HSE06, relaxed": -0.52}}, "those_levels_over_the_valence_edge_eV": {"(+1/−1)": {"r²SCAN": 0.83, "HSE06": 1.81, "DD-PBE0": 2.21, "HISS": 2.32, "HSE06, relaxed": 1.82}, "(+1/0)": {"r²SCAN": 0.84, "HSE06": 1.93, "DD-PBE0": 2.32, "HISS": 2.28, "HSE06, relaxed": 1.95}, "(0/−1)": {"r²SCAN": 0.82, "HSE06": 1.69, "DD-PBE0": 2.1, "HISS": 2.36, "HSE06, relaxed": 1.7}}, "correlation_energy_U,_the_second_electron's_level_less_the_first's_eV": {"r²SCAN": -0.01, "HSE06": -0.24, "DD-PBE0": -0.21, "HISS": 0.08, "HSE06, relaxed": -0.25}, "stablest_of_these_charges_at_the_conduction_edge,_before_any_hop": {"r²SCAN": "−1", "HSE06": "−1", "DD-PBE0": "−1", "HISS": "−1", "HSE06, relaxed": "−1"}, "those_methods_agree_on_it": true, "formation_energy_of_this_site's_bare_vacancy,_before_any_settling_elsewhere,_by_charge_eV": {"+2": {"r²SCAN": 2.53, "HSE06": 2.69, "DD-PBE0": 3.34, "HISS": 3.73, "HSE06, relaxed": 2.72}, "0": {"r²SCAN": 3.4, "HSE06": 3.08, "DD-PBE0": 3.11, "HISS": 3.38, "HSE06, relaxed": 3.08}}, "energy_of_filling_it_from_½N₂,_with_electrons_at_the_conduction_edge_eV": {"from charge 0 to −1": {"r²SCAN": 1.06, "HSE06": 1.15, "DD-PBE0": 0.83, "HISS": 0.66, "HSE06, relaxed": 1.12}, "from charge +2 to −1": {"r²SCAN": 1.93, "HSE06": 1.54, "DD-PBE0": 0.59, "HISS": 0.31, "HSE06, relaxed": 1.48}}, "note_on_the_runs": "A run of rough relaxations has up to four, with the time of all and the steps of the longest.", "run_times": ["rough r²SCAN relaxations of a search, in our DFT code, 27 runs (150 atoms): 57 to 1,144 s each on 4 vCPUs (AMD EPYC, Intel Xeon).", "relaxations with a learned potential, and not DFT, 2 runs (150 atoms): 4 to 6 s each on one shared H100.", "r²SCAN relaxation and single point, in our DFT code, 4 runs (150 atoms): 134 to 406 s each on 8 vCPUs (AMD EPYC, Intel Xeon).", "single points in HSE06, DD-PBE0, HISS, with the search for lower states, in our DFT code, 2 runs (150 atoms): 39 to 75 s each on one H100.", "HSE06 relaxation and single point, in our DFT code, 2 runs (150 atoms): 20 to 37 s each on one H100.", "r²SCAN force constants by finite differences, in our DFT code, 3 runs (150 atoms): 129 to 289 s each on 8 vCPUs (AMD EPYC).", "single points in HSE06, DD-PBE0, HISS, with the search for lower states, in our DFT code (150 atoms): 635 s on 16 vCPUs (AMD EPYC).", "HSE06 relaxation and single point, in our DFT code (150 atoms): 560 s on 16 vCPUs (AMD EPYC).", "the molecule N₂ in each method, with its modes, in our DFT code (2 atoms): 181 s on 8 vCPUs (AMD EPYC).", "the molecule O₂ in each method, in our DFT code (2 atoms): 44 s on one H200.", "rough r²SCAN relaxations of a search, in our DFT code (150 atoms): 45 s on 8 vCPUs (AMD EPYC).", "single points in HSE06, DD-PBE0, HISS, with the search for lower states, in our DFT code (150 atoms): 31 s on one H200.", "HSE06 relaxation and single point, in our DFT code (150 atoms): 16 s on one H200.", "single points in r²SCAN, HSE06, DD-PBE0, HISS, with the search for lower states, in our DFT code (150 atoms): 86 s on one H200.", "single points in HSE06, with the search for lower states, in our DFT code (150 atoms): 28 s on one H200."]}